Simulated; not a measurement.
{"formula": "Dy3Zn11", "space_group": "Immm", "property": "plasma frequency and Fermi velocity", "method": {"name": "r²SCAN", "program": "Our DFT code and BoltzTraP2 26.3.1", "known_error": "In our tests on 28 metals, its plasma frequencies missed the measured ones by 13% in the median and were mostly too high, most of all in the magnets Fe and FeSn, at 1.7 and 2.6 times the measured."}, "notes": ["BoltzTraP2 interpolated the bands from 998 irreducible k-points. The sums over the Fermi surface are at 300 K, without spin–orbit coupling. The plasma frequency is Drude's, unscreened. All electrons are taken to have one mean free path λ, which isn't calculated. Correlations that make electrons heavier are left out.", "The remaining notes are on the crystal's structure and ground state.", "Dy is calculated as trivalent, with its 4f electrons held in the core, so their moment and levels are left out. Its PAW file is pslibrary's, regenerated with an added f projector that was set by agreement with VASP."], "structure": {"cell": {"a": 4.331, "b": 8.734, "c": 12.794}, "sites": [["Dy", "2a", 0, 0, 0], ["Dy", "4i", 0, 0, 0.293], ["Zn", "2d", 0.5, 0, 0.5], ["Zn", "4h", 0, 0.1812, 0.5], ["Zn", "8l", 0, 0.2827, 0.1396], ["Zn", "8l", 0, 0.3599, 0.3434]], "relaxed_in": "r²SCAN", "starting_structure": "a calculated one from the Materials Project"}, "values": {"plasma_frequency_eV": 4.18, "rms_fermi_velocity_1e5_m_per_s": 5.37, "resistivity_times_mean_free_path_1e-16_ohm_m2": 16.3, "lowest_plasma_frequency_eV": 3.49, "highest_plasma_frequency_eV": 5.17, "resistivity_times_mean_free_path_along_best_axis_1e-16_ohm_m2": 11.4, "resistivity_times_mean_free_path_along_worst_axis_1e-16_ohm_m2": 22.5}, "ground_state": {"method": "r²SCAN", "program": "our DFT code", "energy_above_hull_meV_per_atom": 0, "magnetic_order_without_4f_moments": "none"}, "notes_on_the_results": {"notes": ["The plasma frequency is 5.17 eV along a, 3.70 along c and 3.49 along b, with a root mean square of 4.18. On their own k-mesh, these sums have 0.40 states per eV and atom at the Fermi level.", "The resistivity times λ is 11.4 × 10⁻¹⁶ Ω m² along a, 19.1 along c and 22.5 along b, with a harmonic mean of 16.3."]}, "run_times": {"this_property": ["Our DFT code, r²SCAN single point with band energies, 7 runs (14 atoms, 189 k-points): from 11 s (bands at 64 k-points) to 48 s (bands at 998 k-points) on 16 vCPUs (AMD EPYC), summing to 3.1 min.", "BoltzTraP2, band interpolation and Boltzmann transport, 4 runs (14 atoms, 7 bands): from 5 s (64 irreducible k-points) to 13 s (998 irreducible k-points) on 4 vCPUs (AMD EPYC), summing to 33 s.", "Together these used 52 vCPU-minutes."]}}